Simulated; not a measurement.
{"formula": "KSr3(CO3)4", "space_group": "R32", "property": "band gap", "method": {"name": "HSE06, without phonons or spin–orbit coupling", "program": "dft", "known_error": "In our tests HSE06 and r²SCAN disagreed on which magnets are half-metals, as on Co₂MnSi and Co₂FeSi, and we have no test of one spin's gap against measurement."}, "notes": ["HSE06 exaggerates a metal's splitting of the spins, and can make a half-metal of one that really has no such gap, or no moments.", "The calculation keeps the crystal's symmetry, so it could miss a gap that needs orbitals or charges to order, or atoms to pair.", "The remaining notes are on the crystal's structure and ground state.", "Without a U, r²SCAN can turn an insulating oxide or halide with moments into a metal.", "r²SCAN can give a metal moments that are too large, or that the real one lacks, and can choose the wrong order."], "caution": "The crystal's structure or ground state is in some doubt; see the notes after the results.", "values": {"band_gap_eV": 0.0, "gap_of_one_spin_eV": 6.3}, "structure": {"cell": {"a": 10.604, "c": 9.478}, "sites": [["K", "3a", 0, 0, 0], ["Sr", "9d", 0.5259, 0, 0], ["C", "3b", 0, 0, 0.5], ["C", "9e", 0.4762, 0, 0.5], ["O", "9e", 0.5976, 0, 0.5], ["O", "9e", 0.8786, 0, 0.5], ["O", "18f", 0.0238, 0.2138, 0.816]], "relaxed_in": "r²SCAN", "starting_structure": "a calculated one from the Alexandria database"}, "ground_state": {"method": "r²SCAN", "program": "dft", "energy_above_hull_meV_per_atom": 83, "band_gap_eV": 0.0, "magnetic_order": "ferromagnetic", "kind_of_order_is_decided_in_this_method": false}, "notes_on_the_results": {"notes": ["It is a half-metal in HSE06: the majority spin has a gap of 6.30 eV, with the Fermi level about 0.3 eV above the gap's lower edge.", "In r²SCAN it is a half-metal too.", "The remaining notes are on the crystal's structure and ground state.", "The magnetic order is undecided, since a rougher run with opposed spins, which are slight within the atomic spheres, ended near or below parallel spins and wasn't followed up.", "The ground state's Fermi level lies less than 0.1 eV below a gap of about 5.1 eV, with 1 hole between them for every 20 atoms. A functional without exact exchange, or a high symmetry, can spread out a carrier that the real crystal traps."]}, "run_times": {"this_property": ["HSE06 single point with band energies (20 atoms, 54 k-points, bands at 3 k-points, spin-polarised): 2.5 min on 16 vCPUs (Intel Xeon)."]}}